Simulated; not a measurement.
{"film": "Ir", "face": "Ir(100)", "precursor": "Ir(MeCp)(chd)", "co_reactants": ["H2"], "abbreviations": {"MeCpH": "1-methylcyclopentadiene, C6H8", "MeCp": "methylcyclopentadienyl, C6H7", "chd": "1,3-cyclohexadiene, C6H8", "C6H6": "benzene, C6H6"}, "about": "A calculated cycle of thermal atomic layer deposition (ALD), in growth on one face of the film itself, so it says nothing of nucleation on another material. Its values are calculated, and use a measurement only where they say so. The precursor and the process may never have been tried, and volatility wasn't calculated. * marks an adsorbed species, (g) a gas and (s) a solid. Formulas show which atoms are joined, and no multiple bonds.", "caveat": "In rev-vdW-DF2's tests of this slab with Cl, CO and an adatom, a finer k-mesh than the energies' moved an energy of adsorption by up to 0.009 eV (0.5%), a wider cell (where the site was the same) by 0.02 eV (0.9%), and more held layers by 0.06 eV (3.3%), where the percentages are of those energies' mean size. This face is as it was cut. A real clean Ir(100) takes on a denser, nearly hexagonal top layer, which many adsorbates undo, and which wasn't calculated.", "series": ["Thermal ALD on Ir(100) with H2, in which the metal's precursor changes", "Thermal ALD on Ir(100) from Ir(MeCp)(chd), in which the co-reactant changes", "Thermal ALD from Ir(MeCp)(chd) and H2, in which the film or its face changes"], "conditions": "Ir(MeCp)(chd) at 10 Pa for 2 s, then H2 at 100 Pa for 10 s, each followed by 5 s in vacuum.", "method": {"slab": "The slab was cut from the crystal at rev-vdW-DF2's lattice (a = 3.859 Å), and is 7.7 Å thick, with its lowest 60% of atoms held. In rev-vdW-DF2 its surface energy is 22% above that of the lowest face that was tried, (111).", "dft": "Plane-wave PAW DFT in our DFT code. Each adsorbed fragment and each step was calculated alone on a slab about 11 to 14 Å wide. Learned potentials proposed poses and paths, and rev-vdW-DF2 gave the structures and the adsorbates' harmonic vibrations. r²SCAN+rVV10, optB88-vdW and RPBE are single points on those. optB88-vdW is close kin to rev-vdW-DF2, so their agreement shows little. RPBE has no dispersion, and can leave a molecule unbound on those structures, which acts as a false barrier to its landing, so its kinetics means little for bulky precursors.", "network": "The steps were listed by rule: the loss of each ligand, the scissions of small fragments, chosen transfers of H and of ligands, and the ways to volatile products. A step outside that list may be faster. A metal complex or silane that any of our cycles doses is taken only in the pose in which it lands, even where a step makes it on the face. Some have a form that is lower by 0.2 to about 2 eV, so such a step can be far too slow. A larger ligand breaks down only by the one or two routes that a rough search with the learned potential PET-MAD found easiest, and takes H in one order. That choice matters: for one Ru precursor, adding other cycles' carbon fragments cut the growth 7 to 600 times, and the precursor's own deposition thousands of times.", "rates": "Harmonic transition-state theory, on the adsorbates' own modes less a saddle's lowest, with those under 50 cm⁻¹ raised to that, and ideal gases with their full entropy. There's no tunnelling, and equivalent paths count once. Diffusion and a molecule's landing in its adsorbed state are assumed to have no barrier. An atom joins or leaves a solid, with no barrier, as a bare adatom. On a flat face a lone one usually lies well above the solid, so the last ligand may leave more easily at a real step or island. A metal atom can also do so with one of the face's O, as at a kink, and in a further run with one halogen. Either can give etching, which may or may not be real. Where DFT's layers of a compound film's own elements, or of Al or Zn, gather into islands, atoms also pass straight between those and the solids, which can speed etching as well as growth, though a step's values are a lone adatom's. Other atoms first have to leave theirs.", "simulation": "Our own mean-field rate equations, with 15 sites a nm² and nothing fitted to measurements, ran from the clean face for up to 100 cycles. Residues can go on building up for thousands, so even a growth that isn't marked as still changing may later fall, or stop. By-products never return, one with a metal, Si or B but no C or H leaves no faster than its vapour pressure in that functional allows (where it isn't also a reactant, and the calculated solids and 100 Pa of O2 can make it up; RPBE's is often many powers of ten above the others', and can give false etching), and the face keeps its structure. In a cycle, residues stay on top and block the face, and a solid that their chemical potentials favour is only noted. The precursor was also run by itself, on the steps that all its cycles on this face share, and once more with its metal's carbides, nitrides, oxides and phosphides free to grow and one atomic layer of the film within reach. Any carbon of its own can also become graphite, with no barrier, in a third such run, and in no other. In those three its own O, and its N except on a nitride, are crowded as its other fragments are. No other solid has a surface of its own, so the model can miss the growth of an oxide that ends a real window. The cycles ended sooner only where they repeated exactly, or were very slow to integrate. Any others are marked as still changing if their deposit varied by over 5% plus 0.005 atoms a nm² in the last 30, unless they swing. A swing's mean can depend on the time steps. Bare foreign adatoms that are under 1e-20 a site name no solid, unless the face also holds islands of them, or bare carbon chains.", "crowding": "A fragment's binding weakens as in DFT's layers of it, or of one with the same two or more atoms other than H, and steeply beyond the densest, which a small cell can make too sharp for a large ligand. Any other, and NH3, is raised by the layer's spreading pressure times its van der Waals footprint, and if it's volatile by at most its binding. Any attraction in DFT's layers is left out, unless single atoms gather into islands. A gas with a calculated vapour pressure counts as volatile above 1e-4 Pa, a sharp switch that can itself start or stop the growth. Only this cycle's own layers lend their curves, so another cycle on this face may crowd the same fragment differently. A molecule that may lie on top of the layer takes almost no room, so one that evaporates slowly can pile up past a layer. A metal complex's saddle is raised as its reactants are, and any other by the mean of its two sides. There are no hydrogen bonds between unlike species, so NH3 and H2O are hindered too much. In 5678 of our rev-vdW-DF2 calculations of a fragment or a saddle in a layer of another, made after this rule was chosen, the mean rise was 0.52 eV, and 0.80 eV by this rule, whose mean error was 0.50 eV (77% of the rises' mean size). 40% of those layers were of O, CO, Cl or F, and 75% on pure metals. A full layer can jam, since a step's products need their whole size in it, which can give a false lack of growth. Growth can be very sensitive to those sizes: making one residue 7% smaller cut one cycle's a hundredfold, and giving fragments that differ only in H their own sizes, in place of one, moved some onsets by over 200 K, in several functionals alike. The model also assumes that H crowds only H, that bare metal atoms crowd only each other, that a co-reactant's own O, N, halogen, Si, B, Al or Zn species crowd only each other (but for O beside a halide or oxide precursor), and that all the rest crowd each other. In DFT's layers those groups do crowd each other. The assumption stands in for a real layer's defects and for reactions on top of it, so the groups' amounts can add up to more than a real face holds. One further run has a single group. Where a layer was calculated in two cells, and its lone fragment binds more strongly in the wider one than in the narrower, that gain is left out, as is any smaller repulsion."}, "checks_against_measurements": ["This model missed our pass mark against published processes (70% of each outcome right, and temperatures within 50 K, better than guessing their median and 75% in order). So did an earlier version, whose cases guided its changes. It ran at its own doses, on flat faces, and is fitted to no case, but wasn't built blind to any. Growth counted, self-limited or not, at any temperature that the paper tried, unless one foreign solid stayed favoured. The figures are rev-vdW-DF2's. Its new cases are too few for a pass. Of 6 processes that grew the metal, it grew it in 3, but all of those are just old cases with one more dose. In 6 that grew an oxide or a nitride, it grew no metal, but nothing else either. For 7 precursors, its temperatures of decomposition were a mean 219 K from the published ones (42% of the absolute temperature; +162 K with its sign), or 120 K (23%; +40 K) if their carbon can become graphite, against 85 K for guessing their median. Many of the published ones are only upper bounds, and one is disputed. On the old cases, which are no test of the changes, it grew the metal in 19 of the 24 that did (RPBE in 4, and rev-vdW-DF2 in 2 if every adsorbate crowds every other), and wrongly in 3 of the 11 that didn't. It was off by 78 K (16%; +58 K) in 18 lowest reported temperatures of growth, against 47 K for guessing, and by 267 K (50%; +255 K) in 8 of decomposition, or 126 K (24%; +37 K) with graphite, against 86 K. Temperatures outside 50 to 650 °C count as those ends, and without graphite 9 of the 15 precursors didn't decompose below 650 °C. Most of the processes that grew the metal burn the ligands of Ru, Rh or Ir, and none confirms the model's growth from a chloride, or of a silicide or an aluminide.", "The model also missed our pass mark on published processes for Co, Cu, Ni, Pt, W and four nitrides, with no silicide or aluminide among them. They were listed beforehand, but the model was then changed after runs on closely related cycles, and a few weren't calculated. In rev-vdW-DF2 it grew the metal in 13 of 15 that did (7 if every adsorbate crowds every other, and 4 in RPBE), though two of those were only a Cu precursor's own decomposition. The count stayed at 13 until more of nitrogen's steps were added, which made it 14, but that came after these results had been seen, so the gain is no test. It grew the metal in just 2 of 12 more that had been set aside as poorer tests. It grew a conducting nitride in 2 of 10 that did, and only from 450 °C. Of 28 that gave an oxide, another nitride or nothing, it wrongly grew the conductor in 11 (4 with that crowding), and nothing in 14. With O₂ or O₃ as the only co-reactant, all 12 processes of Co, Cu, Ni and W really gave oxides, but it gave the metal in 7. It was off by a mean 122 K (23% of the absolute temperature; +89 K with its sign) in 11 lowest reported temperatures of growth, most of all on the nitrides, against 79 K for guessing their median. In 11 temperatures of decomposition, many only bounds and none on Cu or Ni, it was off by 264 K (51%; +264 K), or 135 K (26%; +84 K) with graphite, against 66 K. Those figures count as 650 °C the 2 that didn't grow below that, and the 7 that didn't decompose (1 with graphite).", "Against the tabulated enthalpies of 26 whole reactions of 12 precursors (halides, carbonyls and RuO₄), for each molecule of precursor, the mean absolute error was 1.57 eV (47% of the mean size) in rev-vdW-DF2, 1.59 (47%) in r²SCAN+rVV10, 1.94 (57%) in optB88-vdW and 1.76 (52%) in RPBE. Every one was too far uphill in every method, so the methods' spread doesn't show this error. VASP repeated three of them in all but RPBE, and was a further 0.05 to 0.36 eV uphill (2% to 13% of the error). In rev-vdW-DF2, 93 differences between them of over 0.3 eV (5.1 on average) were 15% off, and 95% had the right sign. So rev-vdW-DF2 missed our pass mark (0.5 eV and 15%). For 3 that burn two precursors' ligands, the mean absolute error was 5.53 eV (8.9% of the mean size) in rev-vdW-DF2, 4.46 (7.1%) in r²SCAN+rVV10, 5.67 (9.1%) in optB88-vdW and 4.88 (7.8%) in RPBE. So rev-vdW-DF2 missed our pass mark (the same).", "Against 15 barriers of small molecules on Ru, Rh, Ir and NiAl, derived from measurements (three are those of functionals that match molecular beams, one of them RPBE), the mean absolute error was 0.41 eV (46% of the mean size) in rev-vdW-DF2, 0.50 (55%) in r²SCAN+rVV10, 0.35 (39%) in optB88-vdW and 0.16 (18%) in RPBE. On average rev-vdW-DF2 put the 7 from the gas 0.56 eV (77%) too low, the 5 splittings on the surface 0.29 eV (31%) too low and the 3 recombinations 0.28 eV (22%) too high. In rev-vdW-DF2, 29 differences between them of over 0.2 eV (0.87 on average) were 58% off, and 86% had the right sign. So rev-vdW-DF2 missed our pass mark (0.2 eV and 25%, with differences under 50% off and 85% right in sign). RPBE met it. Trends between faces are barely tested. No measured case had a halogen, a precursor or a large ligand, or was on Mo or a silicide.", "Against 9 binding energies of H, O and small molecules on Ru, Rh and Ir, derived from measurements, the mean absolute error was 0.33 eV (29% of the mean size) in rev-vdW-DF2, 0.49 (43%) in r²SCAN+rVV10, 0.33 (29%) in optB88-vdW and 0.29 (25%) in RPBE. In rev-vdW-DF2, all of them were too strong. RPBE's error is mostly that of NH₃ and two alkanes, which it binds too weakly or not at all. In rev-vdW-DF2, 7 differences between them of over 0.2 eV (0.61 on average) were 25% off, and 100% had the right sign. So rev-vdW-DF2 missed our pass mark (0.2 eV and 25%, with differences under 50% off and 85% right in sign). Trends between faces are barely tested. No measured case had a halogen, a precursor or a large ligand, or was on Mo or a compound."], "this_network": {"fragments": 72, "steps": {"with a saddle": 87, "with an estimated top": 2, "dropped, since a fragment of theirs falls apart by itself": 1, "left out for want of a value": 2}, "layers": 8, "left_out": ["Ir(MeCp)(chd)* → Ir(MeCp)* + chd*", "C2H5* → CH3* + CH2*"]}, "how_steps_are_given": "Each functional's list is the reaction energy and the barrier (electronic, in eV), and log10 of the rate constant per second at 200, 300 and 400 °C. All are for the bare face, and count from reactants that lie apart, so crowding changes them. A rate is the constant times each reactant's coverage, and a landing's is for one site at its dose's pressure. The bonds and the prefactor are rev-vdW-DF2's, and the prefactor goes with the electronic barrier at 300 °C. The lists of fastest steps rank only scissions, chosen transfers and desorption, and not additions or most other reverse steps, which may be faster.", "cycle": {"simulation": "rev-vdW-DF2's at 325 °C", "outcome": "self-limited growth", "its last cycle's balance for each Ir atom, to two figures, without traces but with side reactions, which an endless supply of gas can make huge": "Ir(MeCp)(chd)(g) + 7.2 H2(g) → Ir(s) + C6H6(g) + 5.8 CH4(g)", "route": "One closed route along that cycle's net flows, for one unit of Ir. Others run beside it, so its net reaction needn't be the balance.", "net": {"reaction": "Ir(MeCp)(chd)(g) + 15/2 H2(g) → Ir(s) + C6H6(g) + 6 CH4(g)", "electronic energy, and free energy at 200, 300 and 400 °C with each gas at 1 bar, in eV": {"rev-vdW-DF2": [-7.21, -5.76, -5.68, -5.56], "r²SCAN+rVV10": [-7.93, -6.48, -6.39, -6.28], "optB88-vdW": [-7.31, -5.86, -5.77, -5.66], "RPBE": [-8.02, -6.57, -6.49, -6.38]}, "agreement": "The functionals agree on the sign at 300 °C, where they differ by up to 0.81 eV, or 13% of its mean size.", "by_other_methods": {"about": "Enthalpy at 298 K, partly from measurement. The gases and the solid's free atoms are in each method, in Gaussians, with rev-vdW-DF2's vibrations. The atoms condense by their elements' measured enthalpies of sublimation (CRC Handbook, 2000), and a compound forms from its elements in rev-vdW-DF2. It has no spin–orbit coupling, whose lowering of a heavy atom would put deposition further downhill. No rate or simulation uses it. Against the tabulated enthalpies of 12 reductions of gaseous halides and oxides by H₂, the mean absolute error was 0.46 eV (20% of the mean size) in ωB97M-V, 0.55 (23%) in ωB97M(2) and 0.35 (15%) in CCSD(T). So ωB97M-V missed our pass mark (0.5 eV and 15%). On the 26 reactions by which the slabs' methods were checked, the mean absolute error was 0.72 eV (21% of the mean size) in ωB97M-V, 0.85 (25%) in ωB97M(2) and 0.32 (9.4%) in CCSD(T). On the 3 that burn ligands, the mean absolute error was 1.68 eV (2.7% of the mean size) in ωB97M-V, 1.68 (2.7%) in ωB97M(2) and 0.32 (2.1%) in CCSD(T) (on the 1 that gave a value). No scored case had Rh or Ir.", "enthalpy_at_25_°C_eV": {"CCSD(T)": -5.91, "ωB97M-V": -6.37, "ωB97M(2)": -5.52}}}, "doses": [{"dose": "Ir(MeCp)(chd)", "sum": "Ir(MeCp)(chd)(g) + C* → Ir(s) + C6H6(g) + 1/2 CCCHCHCC* + CCHCC* + 7/2 H2(g)", "steps": [{"step": "Ir(MeCp)(chd)(g) → Ir(MeCp)(chd)*", "rev-vdW-DF2": [-4.62, 0.0, 3.6, 3.6, 3.6], "r²SCAN+rVV10": [-5.21, 0.0, 3.6, 3.6, 3.6], "optB88-vdW": [-4.53, 0.0, 3.6, 3.6, 3.6], "RPBE": [-1.92, 0.0, 3.6, 3.6, 3.6]}, {"step": "Ir(MeCp)(chd)* → Ir(cyclo[CH2CHCHCHCHCH])(MeCp)* + H*", "note": "Its top is the highest of several saddles.", "rev-vdW-DF2": [-1.23, 0.22, 11.9, 12.0, 12.0], "r²SCAN+rVV10": [-1.51, 0.04, 13.0, 13.1, 13.1], "optB88-vdW": [-1.07, 0.42, 9.8, 10.2, 10.5], "RPBE": [-0.51, 0.82, 5.6, 6.7, 7.5], "bonds_at_the_saddle": "C–H 1.34 Å", "log10_prefactor": 13.9}, {"step": "Ir(cyclo[CH2CHCHCHCHCH])(MeCp)* → Ir(MeCp)* + cyclo[CH2CHCHCHCHCH]*", "rev-vdW-DF2": [-0.87, 0.41, 8.2, 9.0, 9.6], "r²SCAN+rVV10": [-0.87, 0.44, 7.9, 8.7, 9.3], "optB88-vdW": [-1.0, 0.37, 8.6, 9.3, 9.8], "RPBE": [-1.75, 0.37, 8.6, 9.3, 9.8], "bonds_at_the_saddle": "Ir–C 3.31 Å", "log10_prefactor": 12.6}, {"step": "Ir(MeCp)* → Ir(cyclo[C(CH2)CHCHCHCH])* + H*", "rev-vdW-DF2": [-0.53, 0.58, 6.7, 7.5, 8.0], "r²SCAN+rVV10": [-0.66, 0.55, 7.0, 7.7, 8.2], "optB88-vdW": [-0.38, 0.75, 4.9, 6.0, 6.8], "RPBE": [0.29, 1.29, -0.9, 1.2, 2.7], "bonds_at_the_saddle": "C–H 1.41 Å", "log10_prefactor": 12.6}, {"step": "Ir(cyclo[C(CH2)CHCHCHCH])* → Ir* + cyclo[C(CH2)CHCHCHCH]*", "rev-vdW-DF2": [0.02, 1.48, -2.6, 0.2, 2.2], "r²SCAN+rVV10": [0.04, 1.49, -2.7, 0.1, 2.1], "optB88-vdW": [-0.03, 1.45, -2.2, 0.5, 2.4], "RPBE": [0.0, 1.56, -3.5, -0.5, 1.5], "bonds_at_the_saddle": "Ir–C 2.76 Å", "log10_prefactor": 13.2}, {"step": "cyclo[CH2CHCHCHCHCH]* → C6H6* + H*", "rev-vdW-DF2": [-0.67, 0.59, 7.9, 8.9, 9.6], "r²SCAN+rVV10": [-0.79, 0.56, 8.3, 9.2, 9.8], "optB88-vdW": [-0.61, 0.67, 7.1, 8.2, 9.0], "RPBE": [-0.57, 0.66, 7.2, 8.3, 9.0], "bonds_at_the_saddle": "C–H 1.33 Å", "log10_prefactor": 14.1}, {"step": "cyclo[C(CH2)CHCHCHCH]* → cyclo[C(CH)CHCHCHCH]* + H*", "rev-vdW-DF2": [0.1, 0.78, 6.2, 7.4, 8.2], "r²SCAN+rVV10": [0.04, 0.77, 6.3, 7.4, 8.3], "optB88-vdW": [0.23, 0.91, 4.8, 6.2, 7.2], "RPBE": [0.24, 0.91, 4.8, 6.2, 7.2], "bonds_at_the_saddle": "C–H 1.53 Å", "log10_prefactor": 14.2}, {"step": "C6H6* → C6H6(g)", "rev-vdW-DF2": [3.11, 3.11, -15.5, -9.8, -5.8], "r²SCAN+rVV10": [3.58, 3.58, -20.5, -13.9, -9.3], "optB88-vdW": [2.9, 2.9, -13.3, -8.0, -4.3], "RPBE": [1.42, 1.42, 2.5, 5.0, 6.8], "log10_prefactor": 17.5}, {"step": "cyclo[C(CH)CHCHCHCH]* → CHCHCHCHCCH*", "rev-vdW-DF2": [-0.37, 0.8, 5.0, 6.4, 7.4], "r²SCAN+rVV10": [-0.49, 0.8, 5.0, 6.5, 7.5], "optB88-vdW": [-0.37, 0.82, 4.7, 6.2, 7.3], "RPBE": [-0.37, 0.81, 4.9, 6.3, 7.4], "bonds_at_the_saddle": "C–C 1.97 Å", "log10_prefactor": 13.5}, {"step": "CHCHCHCHCCH* → CHCHCCHCCH* + H*", "rev-vdW-DF2": [-0.09, 0.67, 7.7, 8.7, 9.4], "r²SCAN+rVV10": [-0.19, 0.64, 8.1, 9.0, 9.7], "optB88-vdW": [-0.01, 0.78, 6.6, 7.8, 8.7], "RPBE": [-0.01, 0.75, 6.9, 8.0, 8.8], "bonds_at_the_saddle": "C–H 1.39 Å", "log10_prefactor": 14.6}, {"step": "CHCHCCHCCH* → CHCHCCHCC* + H*", "rev-vdW-DF2": [0.18, 0.94, 4.5, 6.1, 7.2], "r²SCAN+rVV10": [0.07, 0.92, 4.7, 6.2, 7.3], "optB88-vdW": [0.25, 1.0, 3.9, 5.5, 6.7], "RPBE": [0.23, 0.98, 4.1, 5.7, 6.9], "bonds_at_the_saddle": "C–H 1.48 Å", "log10_prefactor": 14.3}, {"step": "CHCHCCHCC* → CCHCC* + C2H2*", "rev-vdW-DF2": [0.06, 1.3, -0.1, 2.2, 3.9], "r²SCAN+rVV10": [0.03, 1.33, -0.4, 2.0, 3.6], "optB88-vdW": [0.06, 1.31, -0.2, 2.1, 3.8], "RPBE": [0.02, 1.31, -0.2, 2.1, 3.8], "bonds_at_the_saddle": "C–C 2.07 Å", "log10_prefactor": 13.6}, {"step": "C2H2* → CHC* + H*", "rev-vdW-DF2": [0.21, 0.94, 4.5, 6.1, 7.2], "r²SCAN+rVV10": [0.11, 0.92, 4.7, 6.2, 7.3], "optB88-vdW": [0.27, 1.0, 3.9, 5.6, 6.8], "RPBE": [0.26, 0.98, 4.1, 5.7, 6.9], "bonds_at_the_saddle": "C–H 1.47 Å", "log10_prefactor": 14.3}, {"step": "2 CHC* → CCHCHC*", "times": "1/2", "rev-vdW-DF2": [0.29, 1.6, -4.2, -1.2, 0.9], "r²SCAN+rVV10": [0.35, 1.71, -5.4, -2.2, 0.0], "optB88-vdW": [0.3, 1.59, -4.2, -1.2, 0.9], "RPBE": [0.27, 1.64, -4.6, -1.6, 0.6], "bonds_at_the_saddle": "C–C 2.00 Å", "log10_prefactor": 12.8}, {"step": "CCHCHC* + C* → CCHCHCC*", "times": "1/2", "rev-vdW-DF2": [0.43, 1.81, -6.1, -2.7, -0.4], "r²SCAN+rVV10": [0.5, 2.0, -8.0, -4.4, -1.7], "optB88-vdW": [0.3, 1.79, -5.9, -2.6, -0.2], "RPBE": [0.45, 1.8, -5.9, -2.6, -0.3], "bonds_at_the_saddle": "C–C 1.87 Å", "log10_prefactor": 13.2}, {"step": "CCHCHCC* + C* → CCCHCHCC*", "times": "1/2", "rev-vdW-DF2": [0.0, 1.39, -1.9, 0.7, 2.5], "r²SCAN+rVV10": [0.08, 1.5, -3.1, -0.3, 1.7], "optB88-vdW": [0.0, 1.34, -1.3, 1.2, 2.9], "RPBE": [0.02, 1.42, -2.1, 0.5, 2.3], "bonds_at_the_saddle": "C–C 2.22 Å", "log10_prefactor": 12.9}, {"step": "2 H* → H2*, with no saddle by assumption", "times": "7/2", "note": "Many starts of H2* fell apart as they relaxed on the learned potential PET-MAD, so the simulation lets it split and rejoin with no saddle, beside any path that has one. DFT didn't test that.", "reaction_energy_eV": {"rev-vdW-DF2": 1.24, "r²SCAN+rVV10": 1.51, "optB88-vdW": 1.13, "RPBE": 1.04}}, {"step": "H2* → H2(g)", "times": "7/2", "rev-vdW-DF2": [0.05, 0.05, 11.7, 11.6, 11.6], "r²SCAN+rVV10": [0.07, 0.07, 11.5, 11.5, 11.4], "optB88-vdW": [0.06, 0.06, 11.5, 11.5, 11.5], "RPBE": [-0.03, 0.0, 12.6, 12.3, 12.2], "log10_prefactor": 12.1}, {"step": "Ir* → Ir(s)", "reaction_energy_eV": {"rev-vdW-DF2": -0.85, "r²SCAN+rVV10": -0.91, "optB88-vdW": -0.74, "RPBE": -0.7}}]}, {"dose": "H2", "sum": "1/2 CCCHCHCC* + CCHCC* + 11 H2(g) → 6 CH4(g) + C*", "steps": [{"step": "CCCHCHCC* → CCHCHCC* + C*", "times": "1/2", "rev-vdW-DF2": [0.0, 1.39, -1.4, 1.2, 2.9], "r²SCAN+rVV10": [-0.08, 1.42, -1.7, 0.9, 2.8], "optB88-vdW": [0.0, 1.33, -0.7, 1.7, 3.4], "RPBE": [-0.02, 1.39, -1.4, 1.1, 2.9], "bonds_at_the_saddle": "C–C 2.22 Å", "log10_prefactor": 13.4}, {"step": "CCHCHCC* → CCHCHC* + C*", "times": "1/2", "rev-vdW-DF2": [-0.43, 1.38, -0.4, 2.0, 3.8], "r²SCAN+rVV10": [-0.5, 1.5, -1.7, 1.0, 2.9], "optB88-vdW": [-0.3, 1.49, -1.6, 1.1, 3.0], "RPBE": [-0.45, 1.35, -0.1, 2.3, 4.0], "bonds_at_the_saddle": "C–C 1.87 Å", "log10_prefactor": 14.2}, {"step": "CCHCHC* → 2 CHC*", "times": "1/2", "rev-vdW-DF2": [-0.29, 1.3, 0.1, 2.4, 4.0], "r²SCAN+rVV10": [-0.35, 1.35, -0.5, 1.9, 3.6], "optB88-vdW": [-0.3, 1.29, 0.2, 2.5, 4.1], "RPBE": [-0.27, 1.37, -0.6, 1.8, 3.5], "bonds_at_the_saddle": "C–C 2.00 Å", "log10_prefactor": 13.9}, {"step": "H2(g) → H2*", "times": "11", "rev-vdW-DF2": [-0.05, 0.0, 5.8, 5.7, 5.7], "r²SCAN+rVV10": [-0.07, 0.0, 5.8, 5.7, 5.7], "optB88-vdW": [-0.06, 0.0, 5.8, 5.7, 5.7], "RPBE": [0.03, 0.03, 5.8, 5.7, 5.7]}, {"step": "H2* → 2 H*, with no saddle by assumption", "times": "11", "note": "Many starts of H2* fell apart as they relaxed on the learned potential PET-MAD, so the simulation lets it split and rejoin with no saddle, beside any path that has one. DFT didn't test that.", "reaction_energy_eV": {"rev-vdW-DF2": -1.24, "r²SCAN+rVV10": -1.51, "optB88-vdW": -1.13, "RPBE": -1.04}}, {"step": "CCHCC* + H* → CHCCHC*", "rev-vdW-DF2": [-0.35, 0.7, 5.6, 6.9, 7.8], "r²SCAN+rVV10": [-0.25, 0.77, 4.8, 6.2, 7.3], "optB88-vdW": [-0.39, 0.7, 5.6, 6.9, 7.8], "RPBE": [-0.42, 0.69, 5.7, 7.0, 7.9], "bonds_at_the_saddle": "C–H 1.51 Å", "log10_prefactor": 13.0}, {"step": "CHCCHC* → 2 CHC*", "rev-vdW-DF2": [-0.23, 1.36, -0.3, 2.1, 3.9], "r²SCAN+rVV10": [-0.32, 1.38, -0.5, 1.9, 3.7], "optB88-vdW": [-0.22, 1.4, -0.8, 1.7, 3.5], "RPBE": [-0.25, 1.36, -0.3, 2.1, 3.9], "bonds_at_the_saddle": "C–C 1.84 Å", "log10_prefactor": 14.1}, {"step": "CHC* + H* → C2H2*", "times": "3", "rev-vdW-DF2": [-0.21, 0.73, 5.1, 6.5, 7.4], "r²SCAN+rVV10": [-0.11, 0.81, 4.2, 5.8, 6.8], "optB88-vdW": [-0.27, 0.73, 5.1, 6.5, 7.4], "RPBE": [-0.26, 0.72, 5.2, 6.6, 7.5], "bonds_at_the_saddle": "C–H 1.47 Å", "log10_prefactor": 12.9}, {"step": "C2H2* → 2 CH*", "times": "3", "rev-vdW-DF2": [-0.46, 1.28, 0.3, 2.6, 4.2], "r²SCAN+rVV10": [-0.61, 1.28, 0.4, 2.7, 4.3], "optB88-vdW": [-0.34, 1.27, 0.4, 2.7, 4.3], "RPBE": [-0.44, 1.28, 0.3, 2.6, 4.2], "bonds_at_the_saddle": "C–C 2.02 Å", "log10_prefactor": 13.9}, {"step": "CH* + H* → CH2*", "times": "6", "rev-vdW-DF2": [0.81, 1.09, 1.9, 3.9, 5.3], "r²SCAN+rVV10": [0.95, 1.15, 1.2, 3.3, 4.8], "optB88-vdW": [0.68, 1.08, 1.9, 3.9, 5.3], "RPBE": [0.71, 1.07, 2.0, 4.0, 5.4], "bonds_at_the_saddle": "C–H 1.45 Å", "log10_prefactor": 13.4}, {"step": "CH2* + H* → CH3*", "times": "6", "rev-vdW-DF2": [0.41, 0.53, 7.2, 8.3, 9.0], "r²SCAN+rVV10": [0.46, 0.58, 6.7, 7.9, 8.7], "optB88-vdW": [0.39, 0.54, 7.2, 8.2, 9.0], "RPBE": [0.36, 0.51, 7.5, 8.5, 9.2], "bonds_at_the_saddle": "C–H 1.55 Å", "log10_prefactor": 12.9}, {"step": "CH3* + H* → CH4*", "times": "6", "rev-vdW-DF2": [0.41, 0.77, 5.6, 7.1, 8.2], "r²SCAN+rVV10": [0.62, 0.89, 4.2, 6.0, 7.3], "optB88-vdW": [0.26, 0.72, 6.0, 7.5, 8.5], "RPBE": [-0.02, 0.63, 7.0, 8.3, 9.3], "bonds_at_the_saddle": "C–H 1.43 Å", "log10_prefactor": 13.8}, {"step": "CH4* → CH4(g)", "times": "6", "rev-vdW-DF2": [0.14, 0.14, 11.2, 11.3, 11.3], "r²SCAN+rVV10": [0.2, 0.2, 10.6, 10.8, 10.9], "optB88-vdW": [0.18, 0.18, 10.8, 11.0, 11.1], "RPBE": [-0.11, 0.0, 13.0, 13.1, 13.1], "log10_prefactor": 12.6}]}]}, "competing_reactions": {"fastest_steps_of_each_reactant_and_ligand": {"Ir(MeCp)(chd)*": [{"step": "Ir(MeCp)(chd)* → Ir(cyclo[CH2CHCHCHCHCH])(MeCp)* + H*", "values": "as above"}, {"step": "Ir(MeCp)(chd)* → Ir(chd)* + (MeCp)*", "rev-vdW-DF2": [-1.13, 0.67, 6.4, 7.7, 8.5], "r²SCAN+rVV10": [-1.21, 0.65, 6.6, 7.8, 8.7], "optB88-vdW": [-1.16, 0.59, 7.3, 8.4, 9.2], "RPBE": [-1.43, 0.43, 8.9, 9.7, 10.3], "bonds_at_the_saddle": "Ir–C 3.27 Å", "log10_prefactor": 13.5}, {"step": "Ir(MeCp)(chd)* → Ir(cyclo[C(CH2)CHCHCHCH])(chd)* + H*", "rev-vdW-DF2": [-1.39, 0.78, 5.8, 7.0, 7.9], "r²SCAN+rVV10": [-1.63, 0.74, 6.2, 7.4, 8.2], "optB88-vdW": [-1.29, 0.86, 5.0, 6.3, 7.3], "RPBE": [-0.93, 0.91, 4.4, 5.9, 6.9], "bonds_at_the_saddle": "C–H 1.37 Å", "log10_prefactor": 13.9}, {"step": "Ir(MeCp)(chd)* → Ir(MeCp)(chd)(g)", "rev-vdW-DF2": [4.62, 4.62, -29.2, -20.7, -14.7], "r²SCAN+rVV10": [5.21, 5.21, -35.6, -26.0, -19.2], "optB88-vdW": [4.53, 4.53, -28.2, -19.9, -14.1], "RPBE": [1.92, 1.92, -0.5, 3.0, 5.4], "log10_prefactor": 19.9}], "H2*": [{"step": "H2* → 2 H*, with no saddle by assumption", "values": "as above"}, {"step": "H2* → H2(g)", "values": "as above"}], "(MeCp)*": [{"step": "(MeCp)* → cyclo[C(CH2)CHCHCHCH]* + H*", "rev-vdW-DF2": [-0.45, 0.55, 7.6, 8.5, 9.1], "r²SCAN+rVV10": [-0.57, 0.52, 8.0, 8.8, 9.3], "optB88-vdW": [-0.39, 0.62, 6.8, 7.8, 8.5], "RPBE": [-0.3, 0.67, 6.3, 7.4, 8.2], "bonds_at_the_saddle": "C–H 1.31 Å", "log10_prefactor": 13.3}], "chd*": [{"step": "chd* → cyclo[CH2CHCHCHCHCH]* + H*", "rev-vdW-DF2": [-0.93, 0.12, 12.5, 12.6, 12.6], "r²SCAN+rVV10": [-1.1, 0.04, 13.0, 13.1, 13.1], "optB88-vdW": [-0.86, 0.19, 11.8, 12.0, 12.1], "RPBE": [-0.76, 0.24, 11.3, 11.6, 11.8], "bonds_at_the_saddle": "C–H 1.39 Å", "log10_prefactor": 13.7}, {"step": "chd* → chd(g)", "rev-vdW-DF2": [2.98, 2.98, -13.1, -7.6, -3.8], "r²SCAN+rVV10": [3.4, 3.4, -17.4, -11.2, -6.8], "optB88-vdW": [2.84, 2.84, -11.6, -6.3, -2.7], "RPBE": [1.36, 1.36, 4.2, 6.7, 8.4], "log10_prefactor": 18.7}]}, "the_precursor_alone": {"about": "One dose and purge of the precursor on the clean face at 400 °C, in rev-vdW-DF2's simulation.", "gases_given_off_less_taken_up_per_nm2": {"H2(g)": 11, "Ir(MeCp)(chd)(g)": -2.8, "C6H6(g)": 2.7, "cyclo[C(CH2)CHCHCHCH](g)": 0.07}, "left_on_each_nm2": {"CCHCC*": 3.9, "CCCHCHCC*": 0.22}, "one_of_its_routes": "Ir(MeCp)(chd)(g) → Ir(s) + C6H6(g) + 3/2 CCHCC* + 15/4 H2(g)", "steps": [{"step": "Ir(MeCp)(chd)(g) → Ir(MeCp)(chd)*", "values": "as above"}, {"step": "Ir(MeCp)(chd)* → Ir(cyclo[CH2CHCHCHCHCH])(MeCp)* + H*", "values": "as above"}, {"step": "Ir(cyclo[CH2CHCHCHCHCH])(MeCp)* → Ir(MeCp)* + cyclo[CH2CHCHCHCHCH]*", "values": "as above"}, {"step": "Ir(MeCp)* → Ir(cyclo[C(CH2)CHCHCHCH])* + H*", "values": "as above"}, {"step": "Ir(cyclo[C(CH2)CHCHCHCH])* → Ir* + cyclo[C(CH2)CHCHCHCH]*", "values": "as above"}, {"step": "cyclo[CH2CHCHCHCHCH]* → C6H6* + H*", "values": "as above"}, {"step": "cyclo[C(CH2)CHCHCHCH]* → cyclo[C(CH)CHCHCHCH]* + H*", "values": "as above"}, {"step": "C6H6* → C6H6(g)", "values": "as above"}, {"step": "cyclo[C(CH)CHCHCHCH]* → CHCHCHCHCCH*", "values": "as above"}, {"step": "CHCHCHCHCCH* → CHCHCCHCCH* + H*", "values": "as above"}, {"step": "CHCHCCHCCH* → CHCHCCHCC* + H*", "values": "as above"}, {"step": "CHCHCCHCC* → CCHCC* + C2H2*", "values": "as above"}, {"step": "C2H2* → CHC* + H*", "values": "as above"}, {"step": "CHC* → C2* + H*", "times": "1/2", "rev-vdW-DF2": [0.73, 1.34, 0.0, 2.3, 3.9], "r²SCAN+rVV10": [0.7, 1.37, -0.4, 2.0, 3.7], "optB88-vdW": [0.73, 1.35, -0.1, 2.2, 3.9], "RPBE": [0.8, 1.4, -0.7, 1.7, 3.4], "bonds_at_the_saddle": "C–H 1.58 Å", "log10_prefactor": 14.1}, {"step": "CHC* + C2* → CCHCC*", "times": "1/2", "rev-vdW-DF2": [-0.15, 1.32, -1.1, 1.3, 3.0], "r²SCAN+rVV10": [-0.13, 1.36, -1.7, 0.9, 2.7], "optB88-vdW": [-0.12, 1.32, -1.2, 1.3, 3.0], "RPBE": [-0.13, 1.35, -1.6, 1.0, 2.8], "bonds_at_the_saddle": "C–C 2.11 Å", "log10_prefactor": 12.9}, {"step": "2 H* → H2*, with no saddle by assumption", "times": "15/4", "values": "as above"}, {"step": "H2* → H2(g)", "times": "15/4", "values": "as above"}, {"step": "Ir* → Ir(s)", "values": "as above"}]}, "by_thermodynamics": {"about": "Each reactant's most favourable overall reaction by itself or with the film, whatever its rate, among the calculated solids and this network's gases, by rev-vdW-DF2's free energy at 300 °C.", "Ir(MeCp)(chd)": {"reaction": "Ir(MeCp)(chd)(g) → Ir(s) + 33/4 C(s) + 15/4 CH4(g)", "electronic energy, and free energy at 200, 300 and 400 °C with each gas at 1 bar, in eV": {"rev-vdW-DF2": [-5.45, -7.22, -7.55, -7.87], "r²SCAN+rVV10": [-5.63, -7.41, -7.73, -8.05], "optB88-vdW": [-5.64, -7.41, -7.74, -8.06], "RPBE": [-4.45, -6.23, -6.56, -6.87]}, "agreement": "The functionals agree on the sign at 300 °C, where they differ by up to 1.18 eV, or 16% of its mean size."}, "H2": "none"}, "decomposition_in_the_gas": {"method": "Single points in Gaussian bases in our DFT code, on PBE0-D3(BJ) structures, for the single steps that a search with the learned potential OrbMol-v2 found likeliest. Saddles have transition-state theory's rates, and bonds that break without one a ceiling, from rejoining at every collision. The rates are for 10 Pa of the vapour in 100 Pa of N2, and are forward ones alone, so less is lost where the products rejoin. Surfaces, chains and routes of several steps aren't counted, and can be far faster. Against 5 measured rates of silanes' and aluminium alkyls' eliminations at high pressure, the rates were off by a mean factor of 18.1 in ωB97M-V, 19.8 in PBE0-D3(BJ) and 86.0 in r²SCAN-D4. As free-energy barriers, in ωB97M-V, 8 differences between them of over 0.2 eV (0.68 on average) were 29% off, and 100% had the right sign. So ωB97M-V missed our pass mark (tenfold, with differences under 50% off and 85% right in sign). No transition metal's rate was checked, nor the slowing at low pressure. These rates aren't in the simulation.", "Ir(MeCp)(chd)": {"fastest_at_400_°C": "Ir(MeCp)(chd) → IrH(chd) + cyclo[C(CH2)CHCHCHCH]", "doubts": ["A cyclic diene can pass its hydrogens to the metal and on to another ligand, or lose them as H2, in several steps, which the total lacks."], "log10 of a ceiling on the calculated channels' forward rate per second at 200, 300 and 400 °C": {"ωB97M-V": [-22.2, -14.9, -9.7], "PBE0-D3(BJ)": [-22.1, -14.8, -9.7], "r²SCAN-D4": [-19.7, -12.8, -7.9], "ωB97M(2)": [-24.3, -16.7, -11.3], "CCSD(T)": [-21.0, -13.8, -8.8]}}, "H2": {"fastest_at_400_°C": "H2 → 2 H", "log10 of a ceiling on the calculated channels' forward rate per second at 200, 300 and 400 °C": {"ωB97M-V": [-39.8, -31.6, -25.8], "PBE0-D3(BJ)": [-38.0, -30.1, -24.5], "r²SCAN-D4": [-39.4, -31.3, -25.6], "ωB97M(2)": [-39.8, -31.6, -25.8], "CCSD(T)": [-40.2, -31.9, -26.1]}}}}, "simulated_growth": {"about": "Simulated every 25 °C. Growth is the metal's atoms a nm² in the last cycle, and counts from 0.15. It's unlimited, as in chemical vapour deposition, if it's over 30 or if a dose of the precursor by itself still deposits over a quarter as much after 200 to 1,900 s of it, on the shared steps, which lack any traps or routes that this cycle's add. That deposit may then still be changing, by tenfold or more. What one reactant deposits otherwise is named at about that share, and etching is a net loss of the metal. Such rates assume an endless supply of gas. Self-limited growth needn't be saturated, since the cycle may clear the residues that stop a reactant by itself. A window is where growth is self-limited, the metal's share of the deposit is within 9 at.% of the film's, the precursor doesn't go on depositing with its residues, and no foreign solid is named. One is named only if it's favoured at the end of every dose (in unlimited growth, of the precursor's), among the elements and the incomplete set of compounds, nearly all binary, that were calculated. The face also has to hold over one atom a nm² of each of its foreign elements, even if only in whole ligands, so a solid may be favoured within a window too. Of several, the one that gains most for each of its atoms is named, though another may be more stable. Where the cycles swing, and no solid passes that test in all of them, one that passes it in over half of them is named. All four functionals put every checked deposition from a halide, a carbonyl or RuO4 too far uphill, by about half of its enthalpy's mean size, so a lack of growth, or etching, may be false even where they agree.", "doubt": "As the precursor lands, a ligand already lets go of much of its hold on the metal, so its binding includes that, and its first barriers aren't those of the whole molecule. Whether a search finds such a form is partly chance, and can make similar precursors' binding differ by over 2 eV. The precursor's carbon has no sink in the model's main runs, so any that stays shuts the face, and limits the growth by assumption. A lack of deposition by the precursor alone, or a window's upper end, is therefore no sign that it's stable. In the other limit, if its carbon can also become graphite with no barrier, which may be too easy, the precursor alone first goes on depositing at 325 °C in rev-vdW-DF2. Only bare C atoms and chains become graphite, so any other fragments can jam the face, and delay that by over 100 K.", "rev-vdW-DF2": {"outcomes": {"50 to 100 °C": "no growth of Ir", "125 °C": "no growth of Ir, with solid C favoured", "150 to 175 °C": "no growth of Ir", "200 to 225 °C": "no growth of Ir, with solid C favoured", "250 to 650 °C": "self-limited growth"}, "°C": [100, 150, 200, 250, 300, 350, 400], "Ir in a cycle": [0, 0, 0.022, 0.17, 0.63, 1.2, 1.4], "Ir from the precursor alone, with no sink for its carbon": [0, 0, 0.018, 0, 0, 0, 0], "Ir from the precursor alone, if its residues can form solids, and its carbon graphite, with no barrier": [0, 0, 0.028, 0, 0.027, 4.4, 5.9], "C left in broken ligands by its first dose": [4.0, 4.1, 7.0, 14, 17, 17, 17], "at_225_°C_where_the_cycles_give_no_growth": {"left_on_each_nm2": {"CCHCHC*": 3.0, "CCHCC*": 0.61, "CCCHCHCC*": 0.35, "CHCCHC*": 0.18}}}, "r²SCAN+rVV10": {"outcomes": {"50 to 250 °C": "no growth of Ir", "275 to 650 °C": "self-limited growth"}, "°C": [100, 150, 200, 250, 300, 350, 400], "Ir in a cycle": [0, 0, 0.031, 0.011, 1.2, 2.1, 2.1], "Ir from the precursor alone, with no sink for its carbon": [0, 0, 0.017, 0, 0, 0, 0], "Ir from the precursor alone, if its residues can form solids, and its carbon graphite, with no barrier": [0, 0, 0.021, 0, 0, 4.1, 4.6], "C left in broken ligands by its first dose": [7.3, 5.0, 4.5, 9.2, 17, 17, 17], "at_250_°C_where_the_cycles_give_no_growth": {"left_on_each_nm2": {"CCHCHC*": 3.2, "H*": 1.5, "CHCCHCC*": 0.58, "CCHCC*": 0.2}, "most_limiting_step": "None was found within a few cycles, but making CCHCHC* → 2 CHC* ten times faster both ways helps later. Over the last 20 of 200 more cycles the mean growth is 0.015 with that haste, and 0.0088 without. No other step was followed so long."}}, "optB88-vdW": {"outcomes": {"50 to 100 °C": "no growth of Ir", "125 to 150 °C": "no growth of Ir, with solid C favoured", "175 °C": "self-limited growth, with solid C favoured", "200 °C": "no growth of Ir, with solid C favoured", "225 °C": "self-limited growth, with solid C favoured", "250 to 450 °C": "self-limited growth", "475 to 650 °C": "self-limited growth, with solid C favoured"}, "°C": [100, 150, 200, 250, 300, 350, 400], "Ir in a cycle": [0.052, 0.033, 0.15, 0.91, 3.0, 4.5, 5.0], "Ir from the precursor alone, with no sink for its carbon": [0, 0, 0.018, 0, 0, 0, 0], "Ir from the precursor alone, if its residues can form solids, and its carbon graphite, with no barrier": [0, 0, 0.026, 0.028, 7.0, 6.9, 12], "still_changing_in_the_last_cycle": "175 and 225 °C", "earlier_cycles_that_did_grow_where_the_last_doesn't,_if_ten_or_more": {"200 °C": 70}, "C left in broken ligands by its first dose": [0.49, 1.3, 2.1, 15, 17, 17, 17], "at_150_°C_where_the_cycles_give_no_growth": {"left_on_each_nm2": {"Ir(MeCp)*": 2.3, "H*": 0.26, "CHCCHCCH*": 0.23, "CHCCHCC*": 0.13}, "most_limiting_step": "Ir(MeCp)(chd)* → Ir(chd)* + (MeCp)*, in the dose and purge of Ir(MeCp)(chd). Its barrier on the bare face is 0.59 eV. Made ten times faster both ways, it raises the growth a few cycles later from 0.035 to 0.25, the most of 13 tried that pile up no residue. Over the last 20 of 200 more cycles the mean growth is 0.29 with that haste, and 0.13 without."}}, "RPBE": {"outcomes": {"50 to 75 °C": "no growth of Ir, with solid C favoured", "100 to 225 °C": "no growth of Ir", "250 to 300 °C": "no growth of Ir, with solid C favoured", "325 to 375 °C": "self-limited growth, with solid C favoured", "400 to 575 °C": "no growth of Ir, with solid C favoured", "600 to 650 °C": "self-limited growth"}, "°C": [100, 150, 200, 250, 300, 350, 400], "Ir in a cycle": [0, 0, 0.026, 0.073, 0.15, 0.23, 0.12], "Ir from the precursor alone, with no sink for its carbon": [0, 0, 0.014, 0.011, 0, 0, 0], "Ir from the precursor alone, if its residues can form solids, and its carbon graphite, with no barrier": [0, 0, 0.021, 0.091, 2.8, 10, 84], "C left in broken ligands by its first dose": [8.3, 8.3, 8.2, 7.9, 9.0, 9.5, 8.4], "at_300_°C_where_the_cycles_give_no_growth": {"left_on_each_nm2": {"C*": 6.3}, "most_limiting_step": "CH3* + H* → CH4*, in the dose and purge of H2. Its barrier on the bare face is 0.63 eV. Made ten times faster both ways, it raises the growth a few cycles later from 0.15 to 0.75, the most of 22 tried that pile up no residue. Over the last 20 of 200 more cycles the mean growth is 0.75 with that haste, and 0.15 without."}}, "rev-vdW-DF2, if every adsorbate crowds every other": {"50 °C": "no growth of Ir, with solid C favoured", "75 °C": "no growth of Ir", "100 to 125 °C": "no growth of Ir, with solid C favoured", "150 °C": "no growth of Ir", "175 to 225 °C": "no growth of Ir, with solid C favoured", "250 to 350 °C": "self-limited growth, with solid C favoured", "375 to 475 °C": "self-limited growth", "500 °C": "self-limited growth, with solid C favoured", "525 to 650 °C": "self-limited growth"}}, "one_simulated_cycle": {"about": "Cycle 10 of rev-vdW-DF2's simulation at 325 °C, on each nm². Only the largest amounts are given.", "doses": [{"dose": "Ir(MeCp)(chd)", "gases_given_off_less_taken_up": {"H2(g)": 3.5, "Ir(MeCp)(chd)(g)": -1.0, "C6H6(g)": 1.0, "cyclo[C(CH2)CHCHCHCH](g)": 0.029}, "left_after_its_purge": {"C*": 4.1, "CCHCC*": 1.1, "CCCHCHCC*": 0.31, "CHCCHCC*": 0.092}}, {"dose": "H2", "gases_given_off_less_taken_up": {"H2(g)": -11, "CH4(g)": 5.9, "C2H4(g)": 0.0076}, "left_after_its_purge": {"C*": 5.1}}]}, "simulated_window_up_to_400_°C": {"rev-vdW-DF2": "250 to 400 °C", "r²SCAN+rVV10": "275 to 400 °C", "optB88-vdW": "250 to 400 °C", "RPBE": "none", "agreement": "The functionals disagree on whether there is one.", "rev-vdW-DF2, if every adsorbate crowds every other": "375 to 400 °C", "rev-vdW-DF2, if the steps whose tops weren't found have no barrier": "250 to 400 °C", "what the precursor's own deposition leaves of each window if its carbon can also become graphite with no barrier": {"rev-vdW-DF2": "250 to 300 °C", "r²SCAN+rVV10": "275 to 300 °C", "optB88-vdW": "250 to 275 °C"}, "caveat": "Within rev-vdW-DF2's window, a long dose of the precursor by itself favours solid C. It might go on decomposing on that solid, which the model can't show, so a real window may end far lower.", "solids_within_a_cycle": "At 325 °C rev-vdW-DF2 favours solid C after Ir(MeCp)(chd), by 0.98 eV an atom. The model keeps such atoms on top, for another dose to remove, so a real film may be less pure, or that solid.", "self-limited growth, without the window's other conditions": {"rev-vdW-DF2": "250 to 400 °C", "r²SCAN+rVV10": "275 to 400 °C", "optB88-vdW": "175 and 225 to 400 °C", "RPBE": "325 to 375 °C"}}}